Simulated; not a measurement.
{"formula": "KCuZrS3", "space_group": "Cmcm", "property": "point defect", "of": {"defect": "K on Cu's site"}, "method": {"name": "r²SCAN supercell at one k-point, searched from several starting structures in PBEsol, corrected for its size, and set against HSE06's band edges", "program": "VASP 6.6.1, with our DFT code for the band edges and the permittivity, and pydefect 0.10.1 for the correction"}, "notes": ["Charges from +2 to −2 were calculated, in a supercell of 60 atoms whose images lie 9.8 Å apart. There, at one mean-value k-point, away from Γ, VASP relaxed 18 defect structures with PBEsol, and then, with r²SCAN, the best at each charge that the defect held. A relaxation stops, often at its first step in the second functional, once it is predicted to gain under 4 meV more in the first or 8 meV in the second, and that gain is counted. One that runs out of steps may have up to 50 meV left. The size correction (after Kumagai and Oba) uses a static permittivity of 7 to 56 by axis.", "An electron that might trap itself beside it wasn't sought. Only the nearest neighbours are listed, so longer bonds may be left out.", "The remaining notes are on the crystal's structure and ground state.", "r²SCAN puts Cu's and Ag's filled d levels too high, so such a compound's gap is typically 0.6 to 1.1 eV too narrow, and can close."], "caution": "Some of these results are doubtful; see the notes after them.", "values": {"host_band_gap_eV": 1.49, "stable_charges": [0], "transition_levels": [], "formation_energy_with_fermi_level_at_valence_band_top_eV": {"0": 3.45}, "formation_energy_with_fermi_level_in_mid_gap_eV": 3.45, "growth_for_these_energies": {"favours_the_defect": "most", "chemical_potentials_from_elements_at_0_K_eV": {"K": -1.95, "Cu": -0.54}, "in_equilibrium_with": ["solid K₂ZrS₃ (structure by analogy)"]}, "opposite_growth": {"chemical_potentials_from_elements_at_0_K_eV": {"K": -2.76, "Cu": 0.0}, "in_equilibrium_with": ["solid Cu₂ZrS₃ (structure by analogy)"], "adds_to_formation_energy_eV": 1.35}}, "structure": {"cell": {"a": 3.753, "b": 14.108, "c": 9.807}, "sites": [["K", "4c", 0, 0.2557, 0.25], ["Cu", "4c", 0, 0.5342, 0.25], ["Zr", "4a", 0, 0, 0], ["S", "4c", 0, 0.9368, 0.25], ["S", "8f", 0, 0.379, 0.5544]], "relaxed_in": "r²SCAN", "starting_structure": "a calculated one from the Materials Project"}, "ground_state": {"method": "r²SCAN", "program": "our DFT code", "energy_above_hull_meV_per_atom": 0, "magnetic_order": "none"}, "notes_on_the_results": {"notes": ["Aligned by the mean electrostatic potential, HSE06's valence-band top lies 0.52 eV below r²SCAN's, and its conduction-band bottom 0.11 eV above r²SCAN's, whose gap is 0.86 eV with the supercell's settings. Unless it is said below, a deep level stays put while those edges move, so its depth changes by that edge's shift.", "The defect is neutral at every Fermi level, with no level in the gap.", "At a charge of 0, it has 1 K at 2.68 Å, 5 S at 2.69 to 3.14 Å and 1 Cu at 3.05 Å, where Cu had 4 S at 2.28 to 2.33 Å (of which 1 S is now 4.07 Å away), and lies 1.9 Å off the site, and one K atom has moved 0.9 Å away from the defect's site.", "With the Fermi level at the valence-band top, the formation energy is 4.51 eV at a charge of +2. By these runs that charge is never stable, and in a larger cell the defect may not keep it."], "on_the_method": {"known_error": "This sort of defect wasn't checked systematically, but donors' levels deeper than 0.1 eV were 0.4 eV from measured ones on average, and anion vacancies' 0.6 eV; formation energies were 0.5 eV off for Schottky and Frenkel pairs, nearly all in halides, and a like calculation of neutral oxygen vacancies was 0.8 eV off."}}, "run_times": {"this_property": ["Our DFT code, r²SCAN single point (12 atoms, 48 k-points): 14 s on 4 vCPUs (Intel Xeon Platinum 8375C).", "Our DFT code, HSE06 single point with band energies (12 atoms, 81 k-points, bands at 2 k-points): 2.0 min on 16 vCPUs (Intel Xeon).", "Our DFT code, r²SCAN single point with band energies (12 atoms, 80 k-points, bands at 4 k-points): 18 s on 4 vCPUs (Intel Xeon).", "Our DFT code, r²SCAN DFPT Γ-point phonons, permittivity and Born charges with their ground state (12 atoms, 120 k-points, 675-point k-mesh for the density and further k-points of its own for the field's response): 2.8 min on 16 vCPUs (AMD EPYC).", "pydefect, finite-size charge corrections, 17 runs: 2 to 5 s each on 4 vCPUs, summing to 46 s.", "Its runs, timed or not, include those on the perfect crystal, and any on an element, but not those behind its hull of competing phases."]}}